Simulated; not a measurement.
{"formula": "K3BaCe2O6", "space_group": "C2/m", "property": "magnetic ground state among collinear orders", "method": {"name": "r²SCAN+U (U = 1 eV on Ce)", "program": "dft", "known_error": "On oxides and halides of Ce and uranium we have tested it on only two measured magnets, which are too few to give its error."}, "notes": ["The moments are spins alone, and a site's is that within a sphere whose radius is about 0.4 of its atom's shortest bond.", "The polarisation is averaged over about 0.1 eV.", "The electrons with a U may settle in several states, and this is the lowest that a search found in this cell. The moment on Ce is the spin alone, without the orbital moment, which opposes the spin and is usually larger."], "caution": "Some of these results are doubtful; see the notes after them.", "structure": {"cell": {"a": 6.404, "b": 11.09, "c": 6.599, "beta": 109.07}, "sites": [["K", "2a", 0, 0, 0], ["K", "4g", 0, 0.3347, 0], ["Ba", "2d", 0, 0.5, 0.5], ["Ce", "4h", 0, 0.1668, 0.5], ["O", "4i", 0.1942, 0, 0.6952], ["O", "8j", 0.2492, 0.1857, 0.3061]], "relaxed_in": "r²SCAN+U (U = 1 eV on Ce)", "starting_structure": "a guess, made by putting other elements into another crystal's structure, and relaxing or resizing it with learned potentials"}, "values": {"magnetic_order": "ferromagnetic", "kind_of_order_is_decided_in_this_method": false, "net_moment_μB_per_formula_unit": 1.0, "magnetisation_T": 0.053, "site_moments_μB": {"Ce": 0.49}, "spin_polarisation_at_fermi_level_percent": 100, "whole_band_gap_of_the_insulating_spin_eV": 3.88, "list_of_orders": [{"order": "parallel spins", "energy_meV_per_magnetic_atom": 0}, {"order": "spins opposed in none of the Ce–Ce pairs at 3.70 Å and all at 6.59 Å", "energy_meV_per_magnetic_atom": 0.0}, {"order": "spins opposed in 1/3 of the Ce–Ce pairs at 3.70 Å and 1/4 at 6.59 Å", "energy_meV_per_magnetic_atom": 4.0}, {"order": "spins opposed in 1/3 of the Ce–Ce pairs at 3.70 Å and none at 6.59 Å", "energy_meV_per_magnetic_atom": 4.1}, {"order": "spins opposed in all of the Ce–Ce pairs at 3.70 Å and half at 6.59 Å", "energy_meV_per_magnetic_atom": 13.6}]}, "ground_state": {"method": "r²SCAN+U", "program": "dft", "energy_above_hull_meV_per_atom": 0}, "notes_on_the_results": {"notes": ["By their coarse meshes of k-points, the list's energies can be several meV off.", "The magnetic order is undecided, since the lowest states are too close to rank with confidence. One of them has opposed spins and no net moment, and the values are for another.", "This is the lowest state found from 13 collinear starts. The list's distances and energies, per Ce, are from rougher runs with fewer k-points, on the structure relaxed from parallel spins. With the full k-points, and relaxed only where that promised a gain, the best other state lies within 0.1 meV per Ce of it. The list leaves out further states, from +4.1 up.", "The ground state's Fermi level lies less than 0.1 eV above a gap of about 2.2 eV, with 1 electron between them for every 12 atoms, and less than 0.1 eV below a gap of about 1.0 eV, with 1 hole between them for every 12 atoms. It is a half-metal, with its gap in the minority spin.", "The crystal comes out as a metal with its U, which suits insulators: a U favours moments, and an order of charges or orbitals that would open a gap can be missed."]}}